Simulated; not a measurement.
{"formula": "Li5Ni4AlO10", "space_group": "P1", "property": "refractive index and optical absorption", "method": {"name": "r²SCAN+U by independent particles, moved to HSE06's gap, without excitons, local fields, phonons or spin–orbit coupling", "program": "dft", "known_error": "We have no test on magnets, and in our tests on 54 other crystals with direct gaps over 1.2 eV, it missed the refractive index measured below the gap by 3% on average."}, "notes": ["The onsets share the error of HSE06's gap. In our tests on 44 magnetic insulators of 3d metals, HSE06 missed the measured gap, mostly an edge of absorption, by 0.7 eV on average, and was usually too wide.", "The remaining notes are on the crystal's structure and ground state.", "In our tests on oxides, the gap in r²SCAN with a U missed measured ones by 0.5 eV on average, and was about as often too wide as too narrow.", "r²SCAN+U can choose the wrong magnetic order, or give one to a crystal that really has none."], "caution": "Some of these results are doubtful; see the notes after them.", "structure": {"cell": {"a": 2.887, "b": 4.952, "c": 11.726, "alpha": 96.07, "beta": 95.25, "gamma": 90.74}, "sites": [["Li", "1a", 0, 0, 0], ["Li", "1a", 0.1697, 0.3991, 0.4061], ["Li", "1a", 0.3919, 0.7894, 0.8008], ["Li", "1a", 0.5888, 0.1955, 0.2036], ["Li", "1a", 0.7746, 0.5961, 0.603], ["Ni", "1a", 0.0906, 0.6961, 0.2031], ["Ni", "1a", 0.5142, 0.4967, 0.0023], ["Ni", "1a", 0.6649, 0.8943, 0.4042], ["Ni", "1a", 0.8815, 0.2964, 0.8014], ["Al", "1a", 0.2737, 0.0961, 0.6028], ["O", "1a", 0.0806, 0.022, 0.305], ["O", "1a", 0.1014, 0.37, 0.1015], ["O", "1a", 0.249, 0.7712, 0.5048], ["O", "1a", 0.2962, 0.4209, 0.7009], ["O", "1a", 0.4666, 0.1694, 0.9012], ["O", "1a", 0.5766, 0.5723, 0.3023], ["O", "1a", 0.6044, 0.8196, 0.1037], ["O", "1a", 0.7336, 0.2168, 0.5095], ["O", "1a", 0.8148, 0.9755, 0.696], ["O", "1a", 0.927, 0.6215, 0.9023]], "relaxed_in": "r²SCAN+U (U = 2.4 eV on Ni)", "starting_structure": "a guess, made by putting other elements into another crystal's structure, and relaxing or resizing it with learned potentials"}, "values": {"refractive_index_at_long_wavelengths": 2.29, "electronic_permittivity": 5.23, "refractive_index_at_589_nm": 2.53, "refractive_index_at_589_nm_by_polarisation": {"at 34° from b": 2.26, "at 25° from a": 2.54, "at 29° from c": 2.75}, "birefringence_at_long_wavelengths": 0.377, "birefringence_at_589_nm": 0.494, "abbe_number": null, "onset_of_direct_absorption_at_1_per_μm_eV": 2.48, "onset_above_band_gap_eV": 0.25, "onset_of_direct_absorption_at_10_per_μm_eV": 2.65, "direct_absorption_at_589_nm_per_μm": 0, "efficiency_of_an_ideal_solar_cell_0.5_μm_thick_by_direct_absorption_percent": 11.4}, "ground_state": {"method": "r²SCAN+U", "program": "dft", "energy_above_hull_meV_per_atom": 4, "magnetic_order": "antiferromagnetic"}, "notes_on_the_results": {"notes": ["Every transition is moved up by 1.54 eV, which makes the least direct gap 2.45 eV, as in HSE06. The band gap in HSE06 is 2.23 eV, and without phonons nothing is absorbed between the two. The calculated cell, of 40 atoms, is nearly 10 copies of a smaller one, whose bands it folds together, so the least direct gap here may be an indirect gap of that smaller cell.", "The transition across r²SCAN+U's least direct gap is forbidden or nearly so: its Kane energy 2|p|²/m is under 0.01 eV. No transition at that point up to 3.0 eV higher has a mean Kane energy of 1 eV.", "The polarisations' onsets lie close together: their spread, from where one reaches 1 per μm to where all do, is 0.05 eV.", "Up to 9 eV, the mean ε₂, smoothed by 0.1 eV, has peaks of 4.1 at 2.8 eV, 5.2 at 4.0 eV and 7.1 at 5.7 eV.", "The mean index rises by 0.5148 from 656 to 486 nm, for an Abbe number of 3.0, which doesn't count, since the crystal absorbs at or near those wavelengths.", "Sunlight (AM1.5G) offers 10.1 mA/cm² above the band gap of 2.23 eV, of which a film 500 nm thick on a mirror, with no reflection at its front, absorbs 6.5 by direct transitions. With only the radiative loss of a perfect absorber with that gap, a film's efficiency would be 11.4%. That is as uncertain as the absorption near the edge.", "The shift exceeds the gap that it corrects, so the strength of the absorption near the edge is uncertain. Where that absorption is strong, the index is uncertain too, even at long wavelengths. In a magnet one shift for all transitions is crude, and those within an ion's own shell, which colour many such crystals, are missing.", "The remaining notes are on the crystal's structure and ground state.", "In rougher runs, whose k-points may differ, another magnetic order lies only 1.5 meV per Ni above the one that is given, and has a gap in r²SCAN+U that is about 0.3 eV wider."]}, "run_times": {"this_property": ["HSE06 single point with band energies (40 atoms, 24 k-points, bands at 6 k-points, spin-polarised): 4.4 min on 16 vCPUs (Intel Xeon).", "r²SCAN+U single point with independent-particle optics (40 atoms, 168 k-points, 84-point k-mesh for the optics, 278 bands, k·p interpolation between the k-points, spin-polarised): 6.9 min on 16 vCPUs (Intel Xeon).", "r²SCAN+U single point with independent-particle optics (40 atoms, 168 k-points, 1 k-point for the optics, 87 empty bands, spin-polarised): 14 min on 16 vCPUs (Intel Xeon).", "Together these used 6.7 vCPU-hours."]}}